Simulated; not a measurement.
{"formula": "K2Be2Si6O15", "space_group": "Cmc2_1", "property": "spin–orbit splittings at the band edges", "method": {"name": "r²SCAN with spin–orbit coupling", "program": "dft", "known_error": "In our tests on 11 semiconductors with no atom heavier than tellurium, r²SCAN's split-off energies were typically 5% under the measured ones (in Carrier and Wei, arXiv:cond-mat/0403409), while its gaps are usually too narrow, and its spin splittings have had only one test against measurement (Sakano et al., arXiv:1205.3005)."}, "notes": ["The bands, and so the gap, were made self-consistent with spin–orbit coupling, with no atom moved.", "Coordinates of k are in the reciprocal axes of the conventional cell.", "The remaining notes are on the crystal's structure and ground state.", "The gap in r²SCAN is typically 20 to 30% too narrow, by our tests."], "structure": {"cell": {"a": 7.474, "b": 15.52, "c": 11.454}, "sites": [["K", "4a", 0, 0.0966, 0], ["K", "4a", 0, 0.2423, 0.2774], ["Be", "8b", 0.1532, 0.382, 0.6431], ["Si", "4a", 0, 0.3511, 0.8813], ["Si", "4a", 0, 0.4526, 0.419], ["Si", "8b", 0.2065, 0.0558, 0.7256], ["Si", "8b", 0.2112, 0.2111, 0.5495], ["O", "4a", 0, 0.0746, 0.7657], ["O", "4a", 0, 0.2037, 0.5131], ["O", "4a", 0, 0.3567, 0.7421], ["O", "4a", 0, 0.4025, 0.5406], ["O", "4a", 0, 0.4452, 0.9406], ["O", "8b", 0.1777, 0.425, 0.3449], ["O", "8b", 0.18, 0.3012, 0.9259], ["O", "8b", 0.2276, 0.0378, 0.174], ["O", "8b", 0.2325, 0.2001, 0.1073], ["O", "8b", 0.2359, 0.3681, 0.1353]], "relaxed_in": "r²SCAN", "starting_structure": "a measured one from the Crystallography Open Database"}, "values": {"r²SCAN_gap_without_the_coupling_eV": 5.5, "r²SCAN_gap_with_the_coupling_eV": 5.5, "valence_top_at": "zone-boundary point k = (0, 1, 0)", "conduction_bottom_at": "Γ", "valence_spin_splitting_meV": 0, "valence_spin_splitting_coefficient_α_eV_Å": "under 0.05", "conduction_spin_splitting_meV": 0, "conduction_spin_splitting_coefficient_α_eV_Å": "under 0.05"}, "ground_state": {"method": "r²SCAN", "program": "dft", "energy_above_hull_meV_per_atom": 0, "magnetic_order": "none"}, "notes_on_the_results": {"notes": ["Without the coupling, neither edge is a threefold level that lies clear of the other bands, so no split-off energy is given.", "Spins at the valence edge: the band's two branches lie within 1 meV of each other. Near the zone-boundary point k = (0, 1, 0) they have no splitting that is linear in k, or one with a coefficient under 0.05 eV Å.", "Spins at the conduction edge: the band's two branches lie within 1 meV of each other. Near Γ they have no splitting that is linear in k, or one with a coefficient under 0.05 eV Å."]}, "run_times": {"this_property": ["r²SCAN+SOC single point with band energies (50 atoms, 18 k-points, with a search for the band edges over many further k-points): 3.1 min on 16 vCPUs (AMD EPYC)."]}}